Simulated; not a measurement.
{"formula": "K14ZnGe16", "space_group": "Pmn2_1", "property": "electric field gradients and quadrupole couplings", "method": {"name": "r²SCAN", "program": "dft", "known_error": "In our tests on 74 crystals, 83 quadrupole couplings of various elements lay typically 10% from the measured ones, and within 25% four times in five, though small ones can be far off."}, "notes": ["The gradients are for atoms at rest. Vzz is the tensor's principal value of largest size. A coupling is the size of eQVzz/h, for the isotope's tabulated quadrupole moment Q (Stone, IAEA, INDC(NDS)-0833, 2021). A site's number counts its element's sites in the structure's order.", "The remaining notes are on the crystal's structure and ground state.", "The gap in r²SCAN is typically 20 to 30% too narrow, by our tests."], "caution": "Some of these results are doubtful; see the notes after them.", "structure": {"cell": {"a": 20.135, "b": 7.074, "c": 14.062}, "sites": [["K", "2a", 0, 0.0782, 0], ["K", "2a", 0, 0.9095, 0.7194], ["K", "4b", 0.0902, 0.9537, 0.3987], ["K", "4b", 0.119, 0.5251, 0.8735], ["K", "4b", 0.143, 0.9231, 0.1391], ["K", "4b", 0.155, 0.1968, 0.643], ["K", "4b", 0.1564, 0.4465, 0.3218], ["K", "4b", 0.2493, 0.3449, 0.0519], ["Zn", "2a", 0, 0.4655, 0.3944], ["Ge", "2a", 0, 0.2427, 0.5376], ["Ge", "2a", 0, 0.27, 0.2357], ["Ge", "2a", 0, 0.4372, 0.6845], ["Ge", "2a", 0, 0.6551, 0.2372], ["Ge", "4b", 0.0645, 0.4667, 0.1146], ["Ge", "4b", 0.0657, 0.5675, 0.5458], ["Ge", "4b", 0.14, 0.0223, 0.8786], ["Ge", "4b", 0.2188, 0.8412, 0.7688], ["Ge", "4b", 0.2448, 0.8655, 0.9458], ["Ge", "4b", 0.2466, 0.8417, 0.3373]], "relaxed_in": "r²SCAN", "starting_structure": "a measured one from the Crystallography Open Database"}, "values": {"sites": {"K1": {"Vzz_1e21_V_per_m2": 2.43, "asymmetry": 0.17, "isotope": "39K", "quadrupole_coupling_size_MHz": 3.55, "highest_NQR_line_MHz": 1.78}, "K2": {"Vzz_1e21_V_per_m2": -1.25, "asymmetry": 0.25, "isotope": "39K", "quadrupole_coupling_size_MHz": 1.82, "highest_NQR_line_MHz": 0.918}, "K3": {"Vzz_1e21_V_per_m2": -1.04, "asymmetry": 0.71, "isotope": "39K", "quadrupole_coupling_size_MHz": 1.52, "highest_NQR_line_MHz": 0.82}, "K4": {"Vzz_1e21_V_per_m2": -1.91, "asymmetry": 0.35, "isotope": "39K", "quadrupole_coupling_size_MHz": 2.78, "highest_NQR_line_MHz": 1.42}, "K5": {"Vzz_1e21_V_per_m2": 1.28, "asymmetry": 0.43, "isotope": "39K", "quadrupole_coupling_size_MHz": 1.87, "highest_NQR_line_MHz": 0.962}, "K6": {"Vzz_1e21_V_per_m2": 2.9, "asymmetry": 0.91, "isotope": "39K", "quadrupole_coupling_size_MHz": 4.23, "highest_NQR_line_MHz": 2.39}, "K7": {"Vzz_1e21_V_per_m2": -2.11, "asymmetry": 0.37, "isotope": "39K", "quadrupole_coupling_size_MHz": 3.08, "highest_NQR_line_MHz": 1.57}, "K8": {"Vzz_1e21_V_per_m2": -1.53, "asymmetry": 0.62, "isotope": "39K", "quadrupole_coupling_size_MHz": 2.22, "highest_NQR_line_MHz": 1.18}, "Zn": {"Vzz_1e21_V_per_m2": -8.46, "asymmetry": 0.32, "Vzz_axis": "along c", "isotope": "67Zn", "quadrupole_coupling_size_MHz": 25.0, "highest_NQR_line_MHz": 7.34}, "Ge1": {"Vzz_1e21_V_per_m2": -4.27, "asymmetry": 0.61, "isotope": "73Ge", "quadrupole_coupling_size_MHz": 20.2, "highest_NQR_line_MHz": 3.27}, "Ge2": {"Vzz_1e21_V_per_m2": 8.83, "asymmetry": 0.61, "isotope": "73Ge", "quadrupole_coupling_size_MHz": 41.8, "highest_NQR_line_MHz": 6.76}, "Ge3": {"Vzz_1e21_V_per_m2": -2.92, "asymmetry": 0.23, "isotope": "73Ge", "quadrupole_coupling_size_MHz": 13.8, "highest_NQR_line_MHz": 2.3}, "Ge4": {"Vzz_1e21_V_per_m2": 8.87, "asymmetry": 0.38, "isotope": "73Ge", "quadrupole_coupling_size_MHz": 42.0, "highest_NQR_line_MHz": 6.93}, "Ge5": {"Vzz_1e21_V_per_m2": -2.17, "asymmetry": 0.73, "isotope": "73Ge", "quadrupole_coupling_size_MHz": 10.3, "highest_NQR_line_MHz": 1.64}, "Ge6": {"Vzz_1e21_V_per_m2": -4.85, "asymmetry": 0.74, "isotope": "73Ge", "quadrupole_coupling_size_MHz": 23.0, "highest_NQR_line_MHz": 3.66}, "Ge7": {"Vzz_1e21_V_per_m2": 1.51, "asymmetry": 0.14, "isotope": "73Ge", "quadrupole_coupling_size_MHz": 7.14, "highest_NQR_line_MHz": 1.19}, "Ge8": {"Vzz_1e21_V_per_m2": -1.89, "asymmetry": 0.73, "isotope": "73Ge", "quadrupole_coupling_size_MHz": 8.96, "highest_NQR_line_MHz": 1.43}, "Ge9": {"Vzz_1e21_V_per_m2": -2.55, "asymmetry": 0.97, "isotope": "73Ge", "quadrupole_coupling_size_MHz": 12.1, "highest_NQR_line_MHz": 1.85}, "Ge10": {"Vzz_1e21_V_per_m2": -3.15, "asymmetry": 0.97, "isotope": "73Ge", "quadrupole_coupling_size_MHz": 14.9, "highest_NQR_line_MHz": 2.29}}}, "ground_state": {"method": "r²SCAN", "program": "dft", "energy_above_hull_meV_per_atom": 4, "magnetic_order": "none"}, "notes_on_the_results": {"notes": ["Where the asymmetry is near 1, Vzz's sign and axis say little."]}, "run_times": {"this_property": ["r²SCAN single point with electric field gradients (62 atoms, 30 k-points): 2.6 min on 16 vCPUs (Intel Xeon)."]}}